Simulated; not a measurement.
{"formula": "Na3ZrF7", "space_group": "Cm", "property": "effective masses", "method": {"name": "r²SCAN without spin–orbit coupling or phonons, as the bare bands' conductivity masses, averaged over each edge's carriers at 300 K", "program": "Our DFT code and BoltzTraP2 26.3.1"}, "notes": ["A carrier's mass is the harmonic mean over directions.", "The distance to the next band is the least at one k-point, among the states within 0.1 eV of the edge.", "A density-of-states mass gives the effective density of states at 300 K, and can lie under the conductivity mass where a band isn't parabolic.", "Coordinates of k are in the reciprocal axes of the conventional cell.", "The remaining notes are on the crystal's structure and ground state.", "The gap of a halide in r²SCAN is typically 25 to 35% too narrow, by our tests."], "caution": "Some of these results are doubtful; see the notes after them.", "values": {"electron_mass_mₑ": 36, "electron_masses_by_direction_mₑ": {"at 16° from c": 28, "along b": 40, "at 16° from the normal to the bc plane": 45}, "electron_density_of_states_mass_mₑ": 20, "effective_density_of_conduction_states_at_300_K_per_cm3": 2.3e+21, "conduction_bottom_at": "Γ", "distance_to_the_next_conduction_band_eV": 0.0, "hole_mass_mₑ": 7.1, "hole_masses_by_direction_mₑ": {"at 18° from the normal to the ab plane": 5.5, "along b": 6.1, "at 18° from a": 12}, "hole_density_of_states_mass_mₑ": 6.2, "effective_density_of_valence_states_at_300_K_per_cm3": 3.8e+20, "valence_top_at": "zone-boundary point k = (0, 0, 0.5)", "distance_to_the_next_valence_band_eV": 0.09}, "structure": {"cell": {"a": 7.588, "b": 7.715, "c": 6.219, "beta": 124.17}, "sites": [["Na", "2a", 0, 0, 0], ["Na", "4b", 0.023, 0.2696, 0.5594], ["Zr", "2a", 0.4685, 0, 0.0207], ["F", "2a", 0.1378, 0, 0.7585], ["F", "2a", 0.3602, 0, 0.2634], ["F", "2a", 0.6623, 0, 0.8849], ["F", "4b", 0.1718, 0.324, 0.2991], ["F", "4b", 0.3905, 0.2318, 0.8189]], "relaxed_in": "r²SCAN", "starting_structure": "a calculated one from the Materials Project"}, "ground_state": {"method": "r²SCAN", "program": "our DFT code", "energy_above_hull_meV_per_atom": 15, "magnetic_order": "none"}, "repeats": [{"of": "a calculation of effective masses", "report": ["Carrier masses, on the structure that our DFT code relaxed, by BoltzTraP2 on VASP's bands in r²SCAN without spin–orbit coupling, whose gap is 7.09 eV. They are averaged over the carriers in all of a band edge's valleys at 300 K, with one relaxation time. Below, k is in the reciprocal axes of the conventional cell.", "Electrons, whose edge lies at Γ: 28.3 mₑ at 17° from c, 41.6 along b and 47.5 at 17° from the normal to the bc plane, with a harmonic mean of 37.3. Their band comes within 0.02 eV of that edge at the zone-boundary point k = (0, 0, 0.5), where the gap counts as direct. Their density-of-states mass, with all bands and valleys, is 21.2 mₑ. At the edge's own wavevector, the next band lies 0.07 eV higher. Among the states within 0.1 eV of the edge, that vertical distance falls to zero.", "Holes, whose edge lies at the zone-boundary point k = (0, 0, 0.5): 5.52 mₑ at 18° from the normal to the ab plane, 6.05 along b and 12.2 at 18° from a, with a harmonic mean of 7.00. Their density-of-states mass, with all bands and valleys, is 6.12 mₑ. At the edge's own wavevector, the next band lies 0.21 eV lower. Among the states within 0.1 eV of the edge, that vertical distance falls to about 0.09 eV.", "Each run chooses its own uniform k-mesh, which here has 360 points, so part of any difference from another run may be the mesh's."], "run_times": {"this_calculation": ["BoltzTraP2, band interpolation and Boltzmann transport (11 atoms, 6 bands, 374 irreducible k-points): 8 s on 4 vCPUs (AMD EPYC)."]}}], "notes_on_the_results": {"notes": ["The conduction band comes within 0.02 eV of its bottom at the zone-boundary point k = (0, 0, 0.5) too.", "HSE06 puts a band edge in another valley, so the masses may differ from these."], "on_the_method": {"known_error": "We have no test on bands as narrow as its electrons' and holes', whose masses depend strongly on the functional, and whose real carriers often hop as small polarons."}}, "run_times": {"this_property": ["Our DFT code, r²SCAN single point with band energies, 2 runs (11 atoms, 60 k-points): 7 s (bands at 42 k-points) and 18 s (bands at 109 k-points) on 4 vCPUs (AMD EPYC).", "Our DFT code, r²SCAN single point with band energies, 3 runs (11 atoms, 60 k-points): from 22 s (bands at 320 k-points) to 35 s (bands at 284 k-points) on 16 vCPUs (Intel Xeon), summing to 84 s.", "BoltzTraP2, band interpolation and Boltzmann transport (11 atoms, 6 bands, 411 irreducible k-points): 9 s on 4 vCPUs (AMD EPYC).", "Together these used 25 vCPU-minutes."]}}